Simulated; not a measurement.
{"formula": "ZrSe3", "space_group": "P2_1/m", "property": "surface energy and band edges", "of": {"face": "(0 0 1)", "termination": "2 Se, with Zr at 1.63 Å beneath it as cut"}, "method": {"name": "r²SCAN+rVV10 on a slab, with HSE06 for the band edges that are marked so", "program": "dft", "known_error": "In our tests on ten faces, ionisation energies were on average 0.4 eV off in HSE06 and 0.8 in r²SCAN, and up to 1.1 and 1.7 too low (MgO), and seven faces' affinities 0.3 and 0.4 eV off on average, and up to 0.9 and 1.2; the surface energy is untested."}, "notes": ["Layers, chains or molecules can stay where the learned potential left them, with forces under the limit, so the outer atoms' moves are unsure.", "The cut breaks no bond between nearest neighbours.", "The slab is bare and stoichiometric. A learned potential (PET-OMat) chose its cut and starting positions, from which r²SCAN+rVV10 relaxed it, with its middle held. A reconstruction may have been missed."], "caution": "The crystal's structure or ground state is in some doubt; see the notes after the results.", "values": {"surface_energy_J_per_m2": 0.17, "cleavage_energy_meV_per_A2": 20.9, "ionisation_energy_eV": 5.6, "electron_affinity_eV": 4.99, "ionisation_energy_hse06_eV": 5.8, "electron_affinity_hse06_eV": 4.76, "gap_at_face_eV": 0.61, "tensile_surface_stress_averaged_over_directions_N_per_m": 0.0, "outer_atoms_move_out_from_slab_middle_A": {"Se": 0.01}}, "structure": {"cell": {"a": 5.438, "b": 3.762, "c": 9.494, "beta": 97.56}, "sites": [["Zr", "2e", 0.2144, 0.25, 0.3435], ["Se", "2e", 0.0445, 0.25, 0.8267], ["Se", "2e", 0.6141, 0.25, 0.8326], ["Se", "2e", 0.737, 0.25, 0.4456]], "relaxed_in": "r²SCAN+rVV10", "starting_structure": "a measured one from the Crystallography Open Database", "slab": {"atoms": 24, "thickness_A": 28.2, "surface_cell": {"a": 3.76, "b": 5.44, "gamma": 90.0}}}, "ground_state": {"method": "r²SCAN+rVV10", "program": "dft", "energy_above_hull_meV_per_atom": 0, "magnetic_order": "none"}, "notes_on_the_results": {"notes": ["The remaining notes are on the crystal's structure and ground state.", "At its size, the gap in r²SCAN+rVV10 is typically 20 to 40% too narrow, by our tests, and can be under half the real one."]}, "run_times": {"this_property": ["The learned potential PET-OMat, first guess at the structure, which DFT may not use (8 atoms): 11 s on 4 vCPUs (Intel Xeon).", "The learned potential PET-OMat, screening and relaxations of candidate slabs, 3 runs (at most 128 atoms): from 27 s (1 face) to 2.6 min (13 faces) on 16 vCPUs (AMD EPYC), summing to 3.5 min.", "r²SCAN+rVV10 relaxation in a fixed cell, 8 runs (cell with vacuum): from 39 s (24 atoms, 30 k-points, 2 steps) to 3.5 min (24 atoms, 18 k-points, 5 steps) on 16 vCPUs, summing to 16 min.", "r²SCAN+rVV10 single point, 8 runs (cell with vacuum): from 20 s (24 atoms, 24 k-points) to 2.1 min (40 atoms, 24 k-points) on 16 vCPUs, summing to 6.7 min.", "r²SCAN+rVV10 single point, 7 runs: from 10 s (8 atoms, 168 k-points) to 91 s (24 atoms, 10 k-points, cell with vacuum) on 4 vCPUs, summing to 5.0 min.", "r²SCAN+rVV10 single point with band energies, 4 runs (cell with vacuum): from 56 s (24 atoms, 48 k-points, bands at 33 k-points) to 2.2 min (40 atoms, 24 k-points, bands at 21 k-points) on 16 vCPUs (AMD EPYC), summing to 6.0 min.", "r²SCAN+rVV10 single point with band energies, 2 runs (8 atoms, bands at 1 k-point): 7 s (80 k-points) and 9 s (120 k-points) on 4 vCPUs (AMD EPYC).", "HSE06 single point with band energies (8 atoms, 80 k-points, bands at 4 k-points): 60 s on 16 vCPUs (AMD EPYC).", "HSE06 single point, 4 runs (cell with vacuum): from 1.9 min (16 atoms, 15 k-points) to 21 min (24 atoms, 10 k-points) on 16 vCPUs, summing to 53 min.", "Together these used 23 vCPU-hours.", "These runs were for 4 cuts of its faces together."]}}